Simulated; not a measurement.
{"formula": "RbK2OBr", "space_group": "P4/mmm", "property": "band gap", "method": {"name": "HSE06, without phonons or spin–orbit coupling, but for the values that name the coupling", "program": "dft", "known_error": "In our tests on 150 semiconductors to which it gave 1 to 4 eV, HSE06 missed the measured gap by 0.3 eV on average, and was up to about 1 eV too narrow in ionic ones."}, "values": {"band_gap_eV": 1.88, "gap_type": "direct", "valence_top_at": "Γ", "conduction_bottom_at": "Γ", "least_direct_gap_eV": 1.88, "band_gap_with_spin_orbit_eV": 1.88}, "structure": {"cell": {"a": 5.155, "c": 5.444}, "sites": [["Rb", "1a", 0, 0, 0], ["K", "2e", 0, 0.5, 0.5], ["O", "1b", 0, 0, 0.5], ["Br", "1c", 0.5, 0.5, 0]], "relaxed_in": "r²SCAN+rVV10", "starting_structure": "a calculated one from the Alexandria database"}, "ground_state": {"method": "r²SCAN+rVV10", "program": "dft", "energy_above_hull_meV_per_atom": 31, "band_gap_eV": 1.01, "magnetic_order": "none"}, "notes_on_the_results": {"notes": ["Spin–orbit coupling doesn't change the gap in r²SCAN on this structure, and so is taken not to change HSE06's."]}, "run_times": {"this_property": ["HSE06 single point with band energies (5 atoms, 108 k-points, bands at 2 k-points): 10 s on 16 vCPUs (Intel Xeon).", "r²SCAN single point, 2 runs (5 atoms): 7 s (5×5×5 k-mesh) and 10 s (250 k-points) on 4 vCPUs (Intel Xeon).", "r²SCAN single point with band energies, 2 runs (5 atoms, 5×5×5 k-mesh): 7 s (bands at 3 k-points) and 11 s (bands at 61 k-points) on 4 vCPUs (Intel Xeon).", "r²SCAN+SOC single point with band energies (5 atoms, 5×5×5 k-mesh, with a search for the band edges over many further k-points): 9 s on 16 vCPUs (Intel Xeon).", "Together these used 7.4 vCPU-minutes.", "Of these, the runs added for a study of the band edges with spin–orbit coupling (methods run: r²SCAN, r²SCAN+SOC) used 4.7 vCPU-minutes.", "A calculation may also rest on runs that weren't added for it."]}}